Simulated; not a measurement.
{"formula": "Ba3ZrRuO7", "space_group": "I4mm", "property": "magnetic moments under pressure", "method": {"name": "r²SCAN, from cells of slightly less and more volume with the shape and atoms relaxed, at 0 K", "program": "dft", "known_error": "In our tests of r²SCAN on three strongly magnetic metals, the net moment's fall with pressure was within 12% of the measured one in two of them, but three times too small in YFe₂, and in 29 crystals whose d ln m/d ln V was 1 or more, another meta-GGA found no magnetic order in half, and typically differed by a factor of two in the rest."}, "notes": ["The remaining notes are on the crystal's structure and ground state.", "Without a U, r²SCAN can turn an insulating oxide or halide with moments into a metal.", "r²SCAN can give a metal moments that are too large, or that the real one lacks, and can choose the wrong order."], "caution": "The crystal's structure or ground state is in some doubt; see the notes after the results.", "values": {"log_moment_slope_with_log_volume": 2.17, "hydrostatic_bulk_modulus_GPa": 123}, "structure": {"cell": {"a": 4.124, "c": 21.536}, "sites": [["Ba", "2a", 0, 0, 0], ["Ba", "2a", 0, 0, 0.1763], ["Ba", "2a", 0, 0, 0.369], ["Zr", "2a", 0, 0, 0.7773], ["Ru", "2a", 0, 0, 0.5845], ["O", "2a", 0, 0, 0.4925], ["O", "2a", 0, 0, 0.6775], ["O", "2a", 0, 0, 0.8748], ["O", "4b", 0, 0.5, 0.0853], ["O", "4b", 0, 0.5, 0.2765]], "relaxed_in": "r²SCAN", "starting_structure": "a calculated one, made by putting other elements into a structure from the Materials Project or the Crystallography Open Database and relaxing it with the learned potential PET-OMat"}, "ground_state": {"method": "r²SCAN", "program": "dft", "energy_above_hull_meV_per_atom": 22, "magnetic_order": "antiferromagnetic", "kind_of_order_is_decided_in_this_method": false}, "notes_on_the_results": {"notes": ["With 2% less and more volume (steps of 0.02 in ln V), and the shape and atoms relaxed, in the same magnetic order, the pressure changes by +2.65 and −2.27 GPa, which is a bulk modulus of 123 GPa. Each 1% of volume changes a by 0.34% and c by 0.33%.", "The integral of the spin density's size, which is 0.17 μB per atom, changes by −4.21% when squeezed and by +4.48% when stretched, so d ln m/d ln V is 2.17.", "The remaining notes are on the crystal's structure and ground state.", "The magnetic order is undecided, since the lowest states are too close to rank with confidence.", "In its magnetic order, a distortion shifts atoms by up to 0.01 Å, which is averaged out in the structure that is given.", "The ground state leaves out spin–orbit coupling, which is strong on Ru, and can change or remove the moments, and with them the order and any gap."]}, "run_times": {"this_property": ["r²SCAN relaxation in a fixed cell, 9 runs (24 atoms, 240 k-points, spin-polarised): from 79 s (3 steps) to 2.3 min (6 steps) on 16 vCPUs (AMD EPYC), summing to 16 min."]}}